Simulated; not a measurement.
{"formula": "Ba2BiMgSe5", "space_group": "Cmc2_1", "property": "relaxed structure and formation energy", "method": {"name": "r²SCAN+rVV10", "program": "dft"}, "notes": ["A learned potential took the relaxation's first steps, and DFT finished it. No distortion of lower symmetry was looked for, except any that an order of spins or orbitals brings, so the crystal may be unstable against one.", "The values with spin–orbit coupling rest on a further run, with no atom moved. All the others leave it out. In our tests on four compounds of Pb, formation energies lay 0.12 eV per atom below measured enthalpies on average without the coupling, and 0.03 below with it.", "The hull is built from a list of measured and predicted phases of these elements, in the same method. Most of those were relaxed by a learned potential and then loosely by DFT, which in a few left the potential's cell as it was.", "Without spin–orbit coupling, which lowers free atoms of Tl, Pb, Bi and Po, the cohesive energy is too high.", "The states at the Fermi level are averaged over about 0.1 eV.", "A label such as Ba1 counts that element's sites, in the structure's order.", "The formation energy is relative to bcc Ba, rhombohedral Bi, hcp Mg and trigonal Se.", "Our list of phases has no other structure of this formula, so none was compared."], "values": {"formation_energy_eV_per_atom": -1.455, "energy_above_hull_meV_per_atom": 91, "cohesive_energy_eV_per_atom": 3.94, "band_gap_eV": 0.0, "states_at_fermi_level_per_eV_per_atom": 0.59, "unenhanced_sommerfeld_coefficient_mJ_per_K2_per_mol_of_atoms": 1.39, "density_g_per_cm3": 5.62, "volume_Å3_per_atom": 29.64, "magnetic_order": "none", "formation_energy_with_spin_orbit_eV_per_atom": -1.426, "band_gap_with_spin_orbit_eV": 0.0, "states_at_fermi_level_with_spin_orbit_per_eV_per_atom": 0.59, "dimensions_of_bonding": 3, "is_polar": true, "nearest_neighbours_Å": {"Mg–Se": 2.51, "Bi–Se": 2.78, "Ba–Se": 3.2}, "neighbours": {"Ba1": "8 Se at 3.21 to 3.72 Å", "Ba2": "8 Se at 3.20 to 3.47 Å", "Bi": "6 Se at 2.78 to 3.02 Å [BiSe₆ octahedron, angles 83 to 98°]", "Mg": "4 Se (1 at 2.51, 2 at 2.55 and 1 at 2.72 Å) [MgSe₄, with angles of 98, 102, 115 and 119°]", "Se1": "2 Mg at 2.55 Å (119° apart), 1 Bi at 3.02 Å and 2 Ba at 3.47 and 3.53 Å", "Se2": "2 Bi at 2.92 Å (98° apart) and 3 Ba (1 at 3.26 and 2 at 3.38 Å)", "Se3": "1 Mg at 2.72 Å, 2 Bi at 2.97 Å and 3 Ba (1 at 3.45 and 2 at 3.72 Å)", "Se4": "1 Bi at 2.78 Å and 4 Ba (2 at 3.30 and 2 at 3.32 Å)", "Se5": "1 Mg at 2.51 Å and 4 Ba (2 at 3.20 and 2 at 3.21 Å)"}, "shortest_distances_of_other_pairs_Å": {"Bi–Mg": 3.8}, "lowest_mixture_of_other_formulas": [{"formula": "BaBiSe3", "space_group": "P2_12_12_1", "share_of_atoms": 0.556, "formation_energy_eV_per_atom": -1.23, "structure_is_from": "Alexandria"}, {"formula": "Ba2MgSe3", "space_group": "Pnma", "share_of_atoms": 0.333, "formation_energy_eV_per_atom": -2.096, "structure_is_by_analogy": true}, {"formula": "MgSe", "space_group": "Fm-3m", "share_of_atoms": 0.111, "formation_energy_eV_per_atom": -1.473, "structure_is_from": "the Materials Project"}], "energy_above_that_mixture_meV_per_atom": 91}, "structure": {"cell": {"a": 4.405, "b": 18.909, "c": 12.809}, "sites": [["Ba", "4a", 0, 0.1014, 0], ["Ba", "4a", 0, 0.1253, 0.3788], ["Bi", "4a", 0, 0.2203, 0.6622], ["Mg", "4a", 0, 0.436, 0.2337], ["Se", "4a", 0, 0.0619, 0.633], ["Se", "4a", 0, 0.2738, 0.0124], ["Se", "4a", 0, 0.3025, 0.314], ["Se", "4a", 0, 0.3666, 0.6855], ["Se", "4a", 0, 0.4968, 0.9023]], "relaxed_in": "r²SCAN+rVV10", "before_relaxation": {"source": "a calculated one from the Alexandria database", "space_group": "Cmc2_1", "cell": {"a": 4.462, "b": 19.216, "c": 13.034}, "sites": [["Ba", "4a", 0, 0.0977, 0], ["Ba", "4a", 0, 0.1249, 0.3743], ["Bi", "4a", 0, 0.2235, 0.6546], ["Mg", "4a", 0, 0.432, 0.2269], ["Se", "4a", 0, 0.0664, 0.626], ["Se", "4a", 0, 0.2695, 0.0037], ["Se", "4a", 0, 0.2992, 0.3036], ["Se", "4a", 0, 0.3696, 0.6823], ["Se", "4a", 0, 0.4984, 0.8923]]}}, "notes_on_the_results": {"notes": ["Through its 8 Se, Ba1 shares faces with 3 Ba, edges with 3 Ba, 3 Bi and 2 Mg, and corners with 4 Ba, 3 Bi and 2 Mg. Through its 8 Se, Ba2 shares faces with 3 Ba and 1 Bi, edges with 3 Ba and 2 Bi, and corners with 4 Ba, 2 Bi and 5 Mg. Through its 6 Se, Bi shares a face with 1 Ba, edges with 5 Ba, 2 Bi and 2 Mg, and corners with 5 Ba. Through its 4 Se, Mg shares edges with 2 Ba and 2 Bi, and corners with 7 Ba and 2 Mg (Mg–Se–Mg 119°).", "No lower state came from starting with parallel or opposed spins. The first, coarse run had moments, which died in the relaxation."], "on_the_method": {"known_error": "On compounds with a large volume per atom in our tests, it missed measured formation enthalpies by 0.06 eV per atom and volumes by 1.7% on average. Its competing phases and elements may have used any of our builds. Put on one zero, their energies agreed within 0.13 meV per atom in nine of ten, but about one magnetic run in fifty ended in another state."}}, "run_times": {"relaxation_and_ground_state": ["The learned potential PET-MAD, first guess at the structure, which DFT may not use (18 atoms): 9 s on 4 vCPUs (Intel Xeon).", "r²SCAN+rVV10 single point (18 atoms, 20 k-points, spin-polarised): 53 s on 4 vCPUs (Intel Xeon).", "r²SCAN+rVV10 single point, 10 runs (18 atoms): from 10 s (81 k-points, spin-polarised, light settings) to 91 s (180 k-points) on 16 vCPUs, summing to 6.7 min.", "r²SCAN+rVV10 relaxation, 2 runs (18 atoms, 80 k-points, spin-polarised, 6 steps): 53 s to 2.0 min each on 16 vCPUs.", "r²SCAN+rVV10 single point with band energies (18 atoms, 120 k-points, bands at 99 k-points): 95 s on 16 vCPUs (Intel Xeon).", "r²SCAN+rVV10 single point with density of states (18 atoms, 60 k-points, 480-point k-mesh for the density of states): 49 s on 16 vCPUs (Intel Xeon).", "r²SCAN+rVV10+SOC single point with density of states (18 atoms, 60 k-points, 480-point k-mesh for the density of states): 3.0 min on 16 vCPUs (Intel Xeon).", "Together these used 4.1 vCPU-hours."]}}